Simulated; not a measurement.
{"formula": "K3EuSi2O7", "space_group": "P6_3/mmc", "property": "band gap and magnetic moments under pressure", "method": {"name": "r²SCAN, from cells of slightly less and more volume with the shape and atoms relaxed, at 0 K", "program": "dft", "known_error": "In our tests of r²SCAN on nine mostly stiff crystals without moments, the gap's dE/d ln V was on average 1.0 eV from the measured one and its dE/dP 7 meV per GPa, though a soft crystal's error per GPa can be many times that, and those tests say nothing of a magnet's slopes."}, "notes": ["The remaining notes are on the crystal's structure and ground state.", "r²SCAN puts Eu's filled 4f levels too high, which narrows the gap of a compound of divalent Eu or closes it, and its volume can be 5% too small. It also binds trivalent Eu too weakly, by about 0.6 eV for each Eu atom beyond its usual error, in our test against measurement.", "Beside the open 4f shell of trivalent Ce, Eu or Yb, the gap in r²SCAN usually opens at the 4f levels, and was 4 to 8 times too narrow in our tests on five oxides.", "r²SCAN can choose the wrong magnetic order, or give one to a crystal that really has none."], "caution": "Some of these results are doubtful; see the notes after them.", "values": {"gap_slope_with_pressure_meV_per_GPa": null, "gap_slope_with_log_volume_eV": null, "least_direct_gap_slope_with_log_volume_eV": null, "log_moment_slope_with_log_volume": 0.16, "hydrostatic_bulk_modulus_GPa": 93.1}, "structure": {"cell": {"a": 5.842, "c": 14.221}, "sites": [["K", "2b", 0, 0, 0.25], ["K", "4f", "1/3", "2/3", 0.587], ["Eu", "2a", 0, 0, 0], ["Si", "4f", "1/3", "2/3", 0.1341], ["O", "2c", "1/3", "2/3", 0.25], ["O", "12k", 0.1812, 0.3624, 0.0981]], "relaxed_in": "r²SCAN", "starting_structure": "a guess, made by putting other elements into another crystal's structure, and relaxing or resizing it with learned potentials"}, "ground_state": {"method": "r²SCAN", "program": "dft", "energy_above_hull_meV_per_atom": 0, "band_gap_eV": 0.66, "magnetic_order": "ferromagnetic", "kind_of_order_is_decided_in_this_method": false}, "notes_on_the_results": {"notes": ["With 2% less and more volume (steps of 0.02 in ln V), and the shape and atoms relaxed, in the same magnetic order, the pressure changes by +1.95 and −1.77 GPa, which is a bulk modulus of 93.1 GPa. Each 1% of volume changes a by 0.38% and c by 0.24%.", "The r²SCAN gap changes by +34 meV when squeezed and by −44 meV when stretched. Those make no single slope. The squeezed side alone gives a dE/d ln V of −1.72 eV and the stretched side −2.20, and neither counts as a result.", "The least direct gap changes by +34 meV when squeezed and by −46 meV when stretched. Those make no single slope. The squeezed side alone gives a dE/d ln V of −1.71 eV and the stretched side −2.30, and neither counts as a result.", "The integral of the spin density's size, which is 0.48 μB per atom, changes by −0.30% when squeezed and by +0.35% when stretched, so d ln m/d ln V is 0.16. The net moment doesn't change.", "Its elastic constants didn't settle whether the structure is mechanically stable, and these results are for it with its symmetry kept.", "The remaining notes are on the crystal's structure and ground state.", "Its Eu has a moment of about 6 μB, which marks it as trivalent, or nearly so. The real trivalent ion has no moment in its ground state, since its orbital moment, which is left out here, cancels its spin. r²SCAN also puts its one empty majority-spin 4f level at or just above the Fermi level, which closes any real gap or makes it far too narrow.", "The magnetic order is undecided, since the lowest states are too close to rank with confidence.", "The gap depends on the order: in r²SCAN and on the same k-points, another state, with opposed spins and no net moment, has a gap that is 0.06 eV wider."]}, "run_times": {"this_property": ["r²SCAN relaxation in a fixed cell, 5 runs (26 atoms, 147 k-points, spin-polarised): from 10 s (1 step) to 25 s (2 steps) on 16 vCPUs, summing to 89 s.", "r²SCAN single point with band energies, 3 runs (26 atoms, 147 k-points, bands at 21 k-points, spin-polarised): 11 to 35 s each on 16 vCPUs, summing to 73 s.", "Together these used 43 vCPU-minutes."]}}